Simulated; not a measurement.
{"step": "Zn(C2H5)2* → Zn(C2H5)* + C2H5*", "covered_by": "Zn*, 16 in the cell, or 15.5 a nm²", "face": "Ir(111)", "about": "Part of a network of reactions for the thermal atomic layer deposition of Ir on itself. The slab was cut from the crystal at rev-vdW-DF2's lattice (a = 3.859 Å), and is 11.1 Å thick, with its lowest 67% of atoms held. In rev-vdW-DF2's tests of this slab with Cl, CO and an adatom, a finer k-mesh than the energies' moved an energy of adsorption by up to 0.02 eV (1.0%), a wider cell (where the site was the same) by 0.05 eV (2.3%), and more held layers by 0.06 eV (2.9%), where the percentages are of those energies' mean size.", "method": "Plane-wave PAW DFT in our DFT code. rev-vdW-DF2 made the structures and vibrations, from starts that learned potentials proposed, and r²SCAN+rVV10, optB88-vdW and RPBE are single points on those structures. optB88-vdW is close kin to rev-vdW-DF2, so their agreement shows little. RPBE has no dispersion, so it binds large fragments too weakly, to the slab and to each other. A star marks what is adsorbed. Energies are electronic, with no zero-point energy unless they say so. PET-MAD ran with D3 dispersion. The slab is Ir96, with its lowest 64 atoms held, in a cell of 1.03 nm² by 32.5 Å, with a dipole correction. Its k-mesh is 2×2 shifted for structures and 3×3 shifted for energies, which are extrapolated from a Gaussian smearing of 0.2 eV. Each energy had a search for lower electronic states. rev-vdW-DF2's also tested for a magnet, and the other methods have spin only where it found one. In a bond or a structure the slab's atoms are marked (s) and the layer's (l), and z is from the slab's highest atom under the layer alone. Atoms count as bonded within 1.22 times the sum of their covalent radii plus 0.1 Å, and hollows of different stacking aren't told apart. Wavenumbers are with the slab held still, so by the reduced mass the stretch of a bond to one of its atoms is too low, by up to about half where that atom is much the lighter. The layer is held still too, so the stretch of a heavy atom's bond to one of its light atoms can be several times too low. The layer serves as the surface. Its atoms stay near their places in the lowest arrangement found in which all touch the slab, and none of the slab's moves by over about 1.8 Å. Each energy is taken against that layer alone. Whatever the equation names is added to the whole layer. Whether such a layer would form, or last at a process's temperature, isn't tested here. Each reactant and product is at its lowest found, in a cell of its own with the whole layer.", "the_layer_alone_in_rev-vdW-DF2": {"copies_by_their_bonds": {"Zn to 3 Ir": 16}, "contacts_of_bonding_length_between_copies": {"Zn–Zn": 48}}, "search": "The learned potential PET-MAD began 18 scans and 40 guesses with the bonds half made, and refined the lowest. DFT tried 3 of its lowest paths, and a lower one may exist. Moves between sites are taken to be faster than the step.", "known_errors": ["Against 15 barriers of small molecules on Ru, Rh, Ir and NiAl, derived from measurements (three are those of functionals that match molecular beams, one of them RPBE), the mean absolute error was 0.41 eV (46% of the mean size) in rev-vdW-DF2, 0.50 (55%) in r²SCAN+rVV10, 0.35 (39%) in optB88-vdW and 0.16 (18%) in RPBE. On average rev-vdW-DF2 put the 7 from the gas 0.56 eV (77%) too low, the 5 splittings on the surface 0.29 eV (31%) too low and the 3 recombinations 0.28 eV (22%) too high. In rev-vdW-DF2, 29 differences between them of over 0.2 eV (0.87 on average) were 58% off, and 86% had the right sign. So rev-vdW-DF2 missed our pass mark (0.2 eV and 25%, with differences under 50% off and 85% right in sign). RPBE met it. Trends between faces are barely tested. No measured case had a halogen, a precursor or a large ligand, or was on Mo or a silicide.", "In all 26 whole reactions that were checked against tabulated enthalpies (of metal halides, carbonyls and RuO₄), all four methods put the way from the gaseous precursor to the film too far uphill, by a mean 1.6 to 1.9 eV a molecule (47% to 57% of the mean size). Their spread doesn't show this error, and how it's shared among the steps is unknown.", "That check is of clean faces. Among spectators only two values were checked, water's binding among O on Ru and CO's barrier to burning among O on Rh (with 0.44 of a layer, against the measured 0.5), and the mean absolute error was 0.18 eV (20% of the mean size) in rev-vdW-DF2, 0.33 (37%) in r²SCAN+rVV10, 0.18 (21%) in optB88-vdW and 0.27 (30%) in RPBE. These are too few for a pass.", "A lower arrangement may exist. A fragment that is no step's reactant has seldom had such a start.", "Of 161 random states and tops on covered faces, a search twice as long from another seed found one lower by over 0.1 eV for 29 (18%), by 1.12 eV at most, and only a higher one for 25. It found one for 1 of the 2 that had none.", "In 14 random cases with no spin in the narrower cells, VASP's r²SCAN+rVV10 gave the saddles' heights over their two ends within 0.008 eV of this program's on average (1.0% of their mean size), and 0.04 eV at worst."], "outcome": "The top is a saddle that was converged on DFT's forces, with a negative curvature along its mode. DFT relaxations from its two sides gave the structures before and after it. Those could stop at 0.05 eV/Å, so either may be a shelf and no true minimum.", "top_above_the_reactants_eV": {"covered": {"rev-vdW-DF2": 0.16, "r²SCAN+rVV10": 0.05, "optB88-vdW": 0.19, "RPBE": 0.33, "range": "0.28 eV, 153% of their mean size (0.14 eV without RPBE)"}, "clean": {"rev-vdW-DF2": 0.03, "r²SCAN+rVV10": 0.11, "optB88-vdW": 0.01, "RPBE": 0.03}}, "top_above_the_free_molecule_eV": {"covered": {"rev-vdW-DF2": -0.3, "r²SCAN+rVV10": -0.67, "optB88-vdW": -0.38, "RPBE": 0.81, "range": "1.48 eV, 274% of their mean size (0.37 eV without RPBE)", "signs": "differ, but only by RPBE's"}, "clean": {"rev-vdW-DF2": -1.84, "r²SCAN+rVV10": -2.41, "optB88-vdW": -1.8, "RPBE": -0.01}}, "rise_of_the_top_from_the_clean_face_eV": {"rev-vdW-DF2": 1.54, "r²SCAN+rVV10": 1.74, "optB88-vdW": 1.42, "RPBE": 0.82, "range": "0.92 eV, 67% of their mean size (0.32 eV without RPBE)", "signs": "agree"}, "rates": {"about": "By transition-state theory, at kT/h over the highest in free energy of the top and the two sides, with no tunnelling, diffusion or count of equivalent paths. Where two fragments meet, a constant is per site, and is to be multiplied by both coverages. The adsorbate's atoms vibrate harmonically on a rigid slab, with imaginary modes and those under 50 cm⁻¹ raised to that, which understates the entropy of what is loosely bound. They leave out the layer's own vibrations and the entropy of its arrangements. The products apart have no energy here, so no rise to them is counted.", "°C": [200, 300, 400], "forward": {"rev-vdW-DF2_zero_point_change_to_the_top_eV": -0.01, "rev-vdW-DF2_prefactor_over_the_top_at_300_°C_per_s": "7.2e+11", "log10_rate_constant_per_s": {"rev-vdW-DF2": [10.2, 10.5, 10.7], "r²SCAN+rVV10": [11.4, 11.5, 11.6], "optB88-vdW": [9.9, 10.3, 10.5], "RPBE": [8.4, 9.0, 9.5], "range": [3.0, 2.5, 2.1], "range_without_RPBE": [1.5, 1.2, 1.1]}}, "from_the_gas": {"about": "Of an ideal gas that is trapped at every collision, and then either leaves or takes this step, on 15 sites a nm².", "collisions_per_site_and_s_at_10_Pa": [7300.0, 6600.0, 6100.0], "log10_chance_per_collision": {"rev-vdW-DF2": [-1.5, -1.9, -2.2], "r²SCAN+rVV10": [0.0, 0.0, -0.1], "optB88-vdW": [-0.7, -1.2, -1.6], "RPBE": [-13.3, -11.7, -10.5], "range": [13.3, 11.7, 10.4], "range_without_RPBE": [1.5, 1.9, 2.1]}}}, "in_rev-vdW-DF2": {"apart": {"Zn(C2H5)2*": "Zn to 2 Zn"}, "along_the_path": {"before": {"eV_against_the_top_on_the_structures_mesh": -0.06, "parting_Zn1–C2_Å": 2.07, "bonded": "Zn to 3 Zn"}, "top": {"eV_against_the_top_on_the_structures_mesh": 0.0, "parting_Zn1–C2_Å": 2.3, "bonded": "Zn to 3 Zn; C to 1 Zn"}, "after": {"eV_against_the_top_on_the_structures_mesh": -0.26, "parting_Zn1–C2_Å": 3.55, "bonded": "Zn to 3 Zn; C to 1 Zn"}}, "at_the_top": {"bonds_to_the_slab_Å": {"Zn1–Zn(l)": [2.58, 2.6, 2.62], "C2–Zn(l)": [2.26]}, "own_bonds_Å": {"Zn1–C2": 2.3, "C2–C5": 1.53, "Zn1–C9": 1.98, "C9–C12": 1.52}, "bader_charge_e": -0.17, "bader_charges_e": {"Zn1": 0.5, "C2": -0.34, "C5": 0.02, "C9": -0.26, "C12": 0.04}, "work_function_eV": {"the_layer_alone": 4.69, "with_it": 4.41}, "wavenumbers_cm-1": "46i 38 53 62 71 72 102 123 150 173 207 225 251 315 486 514 600 857 895 922 928 977 1000 1112 1128 1187 1211 1358 1359 1383 1398 1429 1433 1435 1443 2899 2908 2912 2918 2925 2951 2963 2967 2980 2983", "structure_Å": "Zn1 0.00 0.00 4.24; C2 0.01 2.27 4.60; H3 -0.35 3.27 4.30; H4 -0.83 1.90 5.22; C5 1.30 2.42 5.41; H6 2.08 2.91 4.81; H7 1.71 1.45 5.74; H8 1.13 3.03 6.31; C9 -0.03 -0.98 5.96; H10 1.00 -0.95 6.36; H11 -0.66 -0.39 6.64; C12 -0.52 -2.42 5.85; H13 0.10 -3.02 5.17; H14 -0.50 -2.94 6.83; H15 -1.55 -2.48 5.47; Zn(l) 1.46 -0.61 2.15; Zn(l) -1.36 -0.62 2.14; Zn(l) 0.08 1.82 2.39"}}, "notes": ["In RPBE the reactant lies above the free molecule at this structure, so barriers and rates from that state mean little there."], "doubts": ["Some of these results are doubtful; see the notes after them."], "notes_on_the_results": {"doubts": ["In rev-vdW-DF2 1 of 4 starts of Zn(C2H5)2* on the clean face didn't stay as they were. The lowest of those became Zn(C2H5)* + C2H5*, 0.65 eV below the given state, which may be short-lived.", "On PET-MAD 100 of 112 starts of Zn(C2H5)2* on the clean face broke up, so it may split as it lands. Its state is only the lowest that stayed whole."]}, "run_times": ["a search for a fragment's layers with the learned potential PET-MAD (118 atoms): 1,803 s on 16 vCPUs (AMD EPYC).", "anneals by molecular dynamics, and relaxations with a learned potential, and not DFT (112 atoms): 116 s on one shared H100.", "relaxations with a learned potential, and not DFT (112 atoms): 1 s on one shared H100.", "rev-vdW-DF2 relaxation of a slab in our DFT code, 3 runs (112 atoms): 71 to 275 s each on 16 vCPUs (AMD EPYC, Intel Xeon).", "rev-vdW-DF2 single point on a slab in our DFT code, with a search for lower electronic states, 4 runs (112 to 127 atoms): 99 to 2,370 s each on 16 vCPUs (AMD EPYC, Intel Xeon).", "a search for a fragment's poses with the learned potential PET-MAD (127 atoms): 1,986 s on 16 vCPUs (Intel Xeon).", "a search for a step's saddles with the learned potential PET-MAD (127 atoms): 1,592 s on 16 vCPUs (AMD EPYC).", "rev-vdW-DF2 search for a saddle and its ends in our DFT code, with the learned potential PET-MAD choosing the steps (127 atoms): 2,171 s on 16 vCPUs (AMD EPYC).", "r²SCAN+rVV10 single point on a slab in our DFT code, with a search for lower electronic states, 2 runs (112 to 127 atoms): 377 to 733 s each on 16 vCPUs (AMD EPYC, Intel Xeon).", "optB88-vdW single point on a slab in our DFT code, with a search for lower electronic states, 2 runs (112 to 127 atoms): 132 to 145 s each on 16 vCPUs (AMD EPYC, Intel Xeon).", "RPBE single point on a slab in our DFT code, with a search for lower electronic states, 2 runs (112 to 127 atoms): 98 to 182 s each on 16 vCPUs (Intel Xeon).", "rev-vdW-DF2 force constants of an adsorbate by finite differences in our DFT code, 3 runs (127 atoms): 2,469 to 3,010 s each on 16 vCPUs (Intel Xeon)."]}